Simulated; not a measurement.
{"material": "amorphous SiO₂/largely crystalline HfO₂ with an oxide layer of 50% Be and 50% P, at 3.6×10¹⁴ cations/cm²", "family": "thinner and thicker dipole layers between amorphous silica and largely crystalline hafnia", "design": {"dopant": "P", "codopant": "Be", "share": 50, "cations": 4}, "added_cations_1e14_per_cm2": {"Be": 1.81, "P": 1.81}, "method": "Learned potentials made this structure. NEP89 quenched the two films, and PET-MAD relaxed them, and then, with every mass set to 25 u, melted the middle of the stack at 5000 K, held it at 3200 K for 4.5 ps, cooled it to 1400 K in 9 ps and then to 100 K, and relaxed it. r²SCAN at 500 eV (PAW, Γ point, dipole correction) then relaxed it for up to 12 steps, towards 0.12 eV/Å. Atoms tagged 0 stayed where the potentials put them, and those tagged 2 moved as one body. The undoped stacks' and crystalline oxides' values were calculated beforehand in the DFT code, with the same PAW files. A threshold shift is the vacuum step of a blank, which is the same stack with a layer of HfO₂, less this stack's. In trials with P alone, at eight cations a cell, no chain of bonds joined the silica to the hafnia in 3 of 16 cells. The shift of such a cell is that of two separate faces with the oxide between them, and not of a bonded gate stack. The blank's layer has as many cations as this one. What HSE06 adds to the blank is taken from a blank with eight. No cell was tested for whether bonds still join the silica to the hafnia.", "check_against_measurements": "At this dose the method failed its check. With La, Al and Y, mean shifts from the blank were 0.165 V off, where predicting no shift gives 0.166, though the three came out in the measured order. From the stack with no layer, which wasn't the check's zero, they were 0.05 V off. The measured values were interpolated or scaled from other doses, and the other elements and quantities are unchecked at this one. No measured shift was compared for Be. No measured shift was compared for P.", "limits": "There is no silicon channel, gate metal or fixed charge, and the layer was put at the interface by hand. The potentials have no explicit long-range electrostatics. PET-MAD's energies favour large dipoles more than r²SCAN's do, so it probably exaggerates differences between layers. The slab's free faces can set its gap. The melt's height is fixed by an assumed volume for each oxide, which the added thickness mostly repeats.", "note": "This is one small glass. Its step scatters from glass to glass by 0.6 to 1.2 V, depending on the layer, so only the mean of many is a prediction. A state's shares are as the DFT code divides it among the atoms, and another division would give other shares.", "zero_of_the_shifts": "The blank only adds HfO₂ to HfO₂, which should shift nothing, yet its vacuum step lies 0.21 ± 0.05 V from that of the stack with no layer, for an unknown cause. So the zero of these shifts is unsure by about that much, and those from the blank were mostly more negative than the measured ones. This layer's mean shift is negative from the blank and positive from the stack with no layer, so the calculation doesn't show which way it moves a threshold.", "threshold_shift_of_all_cells_V": {"mean": -0.17, "standard_error": 0.089, "cells": 127, "mean_from_the_stack_with_no_layer": 0.041}, "r2SCAN": {"vacuum_step_hafnia_less_silica_eV": 0.606, "slab_gap_eV": 3.577, "highest_filled_state_shares": {"Si": 0.0, "O": 0.96, "Hf": 0.04, "P": 0.0, "Be": 0.0}, "lowest_empty_state_shares": {"Si": 0.32, "O": 0.67, "Hf": 0.0, "P": 0.0, "Be": 0.0}, "threshold_shift_V": -1.927, "largest_force_left_eV_per_angstrom": 0.034, "dopants": {"Be": {"effective_coordination_number": 2.81, "oxygen_bond_angstrom": 1.55, "share_of_its_oxygens_on_Si": 0.33, "share_of_its_oxygens_on_Hf": 0.5}, "P": {"effective_coordination_number": 3.93, "oxygen_bond_angstrom": 1.537, "share_of_its_oxygens_on_Si": 0.38, "share_of_its_oxygens_on_Hf": 0.38}}, "Si_O_Si_bridges": 43, "oxygens_on_one_Si": 10, "O_O_bonds": 0}, "structure_from_the_learned_potentials": {"cell_angstrom": [10.5, 10.5, 28.0], "elements": "Si Si O O O O Si Si O Si Si Si O O Si O O O O O Si Si Si O Si Si O O Si Si O Si O O O O O Si Si O O O O O O O O O O O Si O Si O O O Si O O O Si O O O O O O O O Si Si O O O O O Hf Hf Hf O O O Hf O O O O O Hf O Hf O Hf O O O O Hf O O Hf O Hf Hf Hf O O Hf Hf O Hf O O O O O Hf O O O O O Hf Hf Hf O Hf O Hf O O O O O O Hf O O O O O Hf O Hf O P O P O O O O Be O Be", "tags": "11101110100010000010101010011111000100001110011001001010010111100110010111211111121212222121212112221222111211222212111221212112221111222222112111111111111", "positions_angstrom": [[1.388, 9.548, 12.788], [8.104, 1.082, 9.368], [1.992, 5.737, 9.787], [2.651, 1.291, 7.418], [10.413, 9.7, 12.162], [7.89, 10.264, 12.191], [4.581, 7.858, 12.254], [8.625, 1.405, 6.308], [7.778, 7.802, 13.194], [2.862, 2.906, 7.348], [1.826, 6.92, 8.701], [10.411, 3.842, 6.258], [5.33, 6.416, 12.549], [6.499, 3.457, 7.582], [7.624, 4.631, 7.626], [4.256, 3.054, 6.427], [7.015, 5.874, 6.802], [8.949, 10.359, 5.886], [5.712, 9.086, 12.368], [7.37, 8.236, 5.76], [9.356, 0.353, 11.842], [3.783, 0.12, 7.455], [2.895, 4.448, 10.149], [3.461, 9.398, 6.424], [7.334, 8.761, 12.011], [7.291, 8.768, 8.966], [8.755, 1.414, 7.951], [8.538, 3.527, 14.101], [9.591, 3.246, 12.909], [7.889, 3.958, 10.5], [9.638, 1.647, 12.717], [5.349, 4.864, 11.983], [2.096, 7.242, 5.555], [6.136, 8.044, 8.076], [7.091, 1.838, 5.822], [4.92, 2.57, 15.308], [9.135, 4.276, 7.171], [0.604, 6.722, 6.042], [6.324, 7.329, 6.612], [3.176, 3.6, 8.807], [4.978, 1.063, 13.341], [1.432, 0.122, 14.085], [7.491, 2.424, 10.067], [7.843, 4.937, 9.189], [9.776, 2.42, 5.676], [7.439, 8.17, 10.49], [1.681, 8.349, 9.49], [1.421, 3.504, 6.841], [3.222, 7.095, 7.878], [9.226, 3.9, 11.445], [3.409, 7.758, 6.4], [8.639, 8.682, 8.007], [8.329, 4.336, 15.501], [4.869, 7.239, 5.891], [3.98, 8.004, 10.767], [10.0, 7.893, 5.777], [8.78, 8.806, 6.358], [2.425, 9.866, 11.538], [7.026, 10.352, 9.214], [4.347, 4.86, 10.737], [2.102, 3.824, 12.995], [6.833, 4.599, 11.516], [2.187, 3.653, 11.371], [5.224, 0.85, 7.231], [3.758, 9.966, 8.916], [0.559, 3.704, 13.399], [2.758, 5.19, 13.538], [0.204, 5.249, 5.422], [0.657, 6.54, 7.66], [2.964, 9.138, 10.129], [5.748, 2.313, 6.71], [9.377, 0.63, 10.261], [0.595, 6.406, 15.084], [6.737, 2.853, 18.933], [7.93, 2.523, 22.573], [0.228, 9.041, 15.595], [6.622, 7.346, 14.836], [3.03, 4.198, 18.579], [5.348, 6.261, 17.551], [9.337, 9.402, 18.146], [1.34, 8.071, 13.468], [2.68, 6.028, 22.567], [8.277, 7.812, 18.639], [10.372, 2.526, 22.516], [1.835, 0.351, 16.559], [7.932, 6.022, 22.568], [2.673, 9.527, 22.57], [10.325, 7.779, 20.559], [9.076, 7.775, 22.146], [9.311, 6.113, 18.198], [6.49, 9.523, 21.045], [1.607, 2.496, 18.924], [9.077, 0.772, 22.148], [2.006, 9.553, 18.958], [7.603, 4.27, 20.756], [2.253, 7.209, 16.673], [6.846, 6.012, 18.881], [3.824, 0.774, 22.146], [5.076, 0.773, 20.561], [7.605, 0.771, 20.76], [5.589, 2.464, 17.341], [5.076, 7.772, 20.559], [3.824, 7.776, 22.143], [3.826, 4.275, 22.147], [2.75, 7.716, 18.55], [4.845, 6.543, 15.444], [1.991, 4.394, 16.919], [1.24, 6.028, 21.04], [5.877, 9.644, 17.14], [4.766, 4.375, 17.32], [6.49, 6.022, 21.045], [7.604, 7.774, 20.758], [5.076, 4.274, 20.563], [10.327, 0.774, 20.56], [4.506, 8.211, 17.654], [10.373, 6.027, 22.513], [0.567, 5.715, 17.001], [4.498, 0.541, 17.336], [4.034, 2.454, 18.669], [2.354, 7.778, 20.751], [2.355, 0.778, 20.754], [6.76, 9.284, 18.911], [6.489, 2.52, 21.046], [8.336, 4.11, 18.5], [1.237, 9.528, 21.04], [10.058, 0.887, 15.805], [2.699, 0.905, 18.423], [10.368, 9.528, 22.515], [1.24, 2.526, 21.042], [2.679, 2.527, 22.571], [9.324, 2.444, 18.47], [7.045, 7.739, 16.808], [3.904, 6.07, 18.914], [7.31, 3.727, 16.645], [5.115, 9.523, 22.513], [9.077, 4.272, 22.143], [5.121, 2.523, 22.519], [5.122, 6.027, 22.519], [7.925, 9.524, 22.578], [2.355, 4.276, 20.756], [1.412, 6.105, 18.908], [8.998, 0.762, 17.569], [10.326, 4.272, 20.557], [2.788, 6.77, 14.741], [5.968, 9.4, 15.003], [4.525, 2.422, 13.881], [5.111, 3.63, 13.048], [0.775, 10.474, 15.539], [7.729, 5.762, 15.075], [3.743, 8.143, 13.568], [7.128, 0.845, 16.972], [9.644, 4.34, 16.44], [0.361, 7.828, 14.659], [2.982, 2.567, 13.648], [5.511, 10.153, 13.745]]}, "structure_after_r2SCAN": {"cell_angstrom": [10.5, 10.5, 28.0], "elements": "Si Si O O O O Si Si O Si Si Si O O Si O O O O O Si Si Si O Si Si O O Si Si O Si O O O O O Si Si O O O O O O O O O O O Si O Si O O O Si O O O Si O O O O O O O O Si Si O O O O O Hf Hf Hf O O O Hf O O O O O Hf O Hf O Hf O O O O Hf O O Hf O Hf Hf Hf O O Hf Hf O Hf O O O O O Hf O O O O O Hf Hf Hf O Hf O Hf O O O O O O Hf O O O O O Hf O Hf O P O P O O O O Be O Be", "tags": "11101110100010000010101010011111000100001110011001001010010111100110010111211111121212222121212112221222111211222212111221212112221111222222112111111111111", "positions_angstrom": [[1.403, 9.535, 12.644], [8.097, 1.083, 9.364], [1.978, 5.739, 9.78], [2.651, 1.291, 7.418], [10.434, 9.611, 11.982], [7.928, 10.275, 12.096], [4.614, 7.846, 12.124], [8.625, 1.405, 6.308], [7.868, 7.811, 13.09], [2.862, 2.906, 7.348], [1.826, 6.92, 8.701], [10.411, 3.842, 6.258], [5.372, 6.417, 12.447], [6.499, 3.457, 7.582], [7.624, 4.631, 7.626], [4.256, 3.054, 6.427], [7.015, 5.874, 6.802], [8.949, 10.359, 5.886], [5.757, 9.062, 12.178], [7.37, 8.236, 5.76], [9.414, 0.312, 11.75], [3.783, 0.12, 7.455], [2.906, 4.463, 10.13], [3.461, 9.398, 6.424], [7.393, 8.764, 11.933], [7.291, 8.768, 8.966], [8.755, 1.414, 7.951], [8.504, 3.402, 13.91], [9.642, 3.179, 12.801], [7.905, 3.937, 10.48], [9.783, 1.587, 12.606], [5.365, 4.857, 11.889], [2.096, 7.242, 5.555], [6.136, 8.044, 8.076], [7.091, 1.838, 5.822], [5.02, 2.483, 15.065], [9.135, 4.276, 7.171], [0.604, 6.722, 6.042], [6.324, 7.329, 6.612], [3.176, 3.6, 8.807], [4.895, 0.994, 13.091], [1.408, 0.128, 13.894], [7.459, 2.416, 10.042], [7.843, 4.937, 9.189], [9.776, 2.42, 5.676], [7.512, 8.129, 10.434], [1.659, 8.36, 9.445], [1.421, 3.504, 6.841], [3.222, 7.095, 7.878], [9.282, 3.834, 11.335], [3.409, 7.758, 6.4], [8.639, 8.682, 8.007], [8.292, 4.279, 15.27], [4.869, 7.239, 5.891], [3.96, 7.959, 10.661], [10.0, 7.893, 5.777], [8.78, 8.806, 6.358], [2.458, 9.908, 11.435], [7.026, 10.352, 9.214], [4.373, 4.916, 10.634], [2.112, 3.806, 12.92], [6.873, 4.602, 11.494], [2.215, 3.604, 11.3], [5.224, 0.85, 7.231], [3.758, 9.966, 8.916], [0.57, 3.704, 13.32], [2.796, 5.188, 13.354], [0.204, 5.249, 5.422], [0.657, 6.54, 7.66], [2.957, 9.126, 10.08], [5.748, 2.313, 6.71], [9.408, 0.635, 10.18], [0.568, 6.377, 14.815], [6.737, 2.816, 18.667], [7.9, 2.498, 22.266], [0.142, 9.027, 15.3], [6.612, 7.3, 14.628], [3.005, 4.173, 18.275], [5.339, 6.203, 17.299], [9.347, 9.364, 17.86], [1.405, 8.044, 13.273], [2.65, 6.003, 22.259], [8.288, 7.791, 18.377], [10.341, 2.501, 22.208], [1.786, 0.285, 16.34], [7.902, 5.997, 22.26], [2.643, 9.502, 22.263], [10.295, 7.754, 20.252], [9.046, 7.75, 21.838], [9.307, 6.092, 17.931], [6.459, 9.498, 20.738], [1.594, 2.477, 18.604], [9.047, 0.747, 21.84], [1.994, 9.521, 18.68], [7.572, 4.245, 20.449], [2.183, 7.268, 16.412], [6.849, 5.972, 18.601], [3.793, 0.749, 21.838], [5.046, 0.748, 20.254], [7.575, 0.746, 20.452], [5.585, 2.426, 17.105], [5.046, 7.747, 20.251], [3.794, 7.751, 21.835], [3.796, 4.25, 21.84], [2.756, 7.7, 18.284], [4.816, 6.514, 15.221], [2.016, 4.424, 16.575], [1.21, 6.003, 20.732], [5.855, 9.618, 16.872], [4.748, 4.331, 17.036], [6.46, 5.997, 20.737], [7.574, 7.749, 20.45], [5.046, 4.248, 20.255], [10.297, 0.749, 20.252], [4.501, 8.174, 17.376], [10.342, 6.002, 22.205], [0.549, 5.694, 16.722], [4.476, 0.502, 17.083], [4.02, 2.439, 18.404], [2.324, 7.753, 20.444], [2.325, 0.752, 20.447], [6.762, 9.258, 18.623], [6.459, 2.495, 20.738], [8.336, 4.108, 18.271], [1.207, 9.503, 20.733], [10.013, 0.874, 15.599], [2.699, 0.877, 18.179], [10.338, 9.503, 22.208], [1.21, 2.501, 20.735], [2.648, 2.502, 22.264], [9.318, 2.45, 18.215], [7.063, 7.688, 16.547], [3.89, 6.032, 18.624], [7.291, 3.7, 16.42], [5.084, 9.498, 22.206], [9.047, 4.246, 21.836], [5.09, 2.498, 22.212], [5.092, 6.002, 22.211], [7.895, 9.498, 22.271], [2.324, 4.251, 20.449], [1.413, 6.065, 18.61], [8.964, 0.744, 17.38], [10.296, 4.247, 20.25], [2.79, 6.783, 14.554], [5.97, 9.378, 14.771], [4.511, 2.35, 13.681], [5.063, 3.548, 12.82], [0.714, 10.449, 15.33], [7.654, 5.665, 14.774], [3.797, 8.195, 13.427], [7.117, 0.814, 16.733], [9.63, 4.33, 16.162], [0.349, 7.796, 14.405], [2.965, 2.54, 13.576], [5.457, 10.108, 13.541]]}, "run_times": ["melt and quench of 2 cells with the learned potential PET-MAD, 64 runs (155 atoms): 3,953 to 5,178 s each on 4 vCPUs (AMD EPYC).", "r²SCAN relaxation, 128 runs (155 atoms): 99 to 904 s each on 16 vCPUs (AMD EPYC, Intel Xeon).", "HSE06 single point, 3 runs (155 atoms): 358 to 512 s each on 16 vCPUs (AMD EPYC)."]}